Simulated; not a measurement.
{"formula": "ZnSO4·7H2O", "space_group": "P2_12_12_1", "property": "the elastic constants, and the bulk, shear and Young's moduli", "method": {"name": "small strains, starting from the crystal as relaxed in MS2", "program": "VASP 6.6.1", "run_in": "MS2", "as_run": ["VASP strained the relaxed crystal, in MS2."], "in_general": "The cell is strained slightly along each independent direction, its atoms are relaxed, and the elastic constants are read from the stresses, in the ground state's own method and magnetic order. The moduli are Hill's means for a dense polycrystal at 0 K. They say how a perfect crystal gives at first, and nothing of when it yields or breaks. Our DFT code, VASP or ABINIT gives the forces and stresses, and our own scripts fit the constants to them. Outside our DFT code they also relax the atoms, and they correct VASP's stress for its cutoff.", "caveats": ["The moduli of chains, molecules or separate atoms can depend strongly on how dispersion forces are treated. In our tests on seven such crystals, rVV10 multiplied r²SCAN's bulk modulus by 1.0 to 2.1, most in a noble gas and least in those with hydrogen bonds."]}, "notes": ["VASP strained the relaxed crystal, in MS2.", "The moduli of chains, molecules or separate atoms can depend strongly on how dispersion forces are treated. In our tests on seven such crystals, rVV10 multiplied r²SCAN's bulk modulus by 1.0 to 2.1, most in a noble gas and least in those with hydrogen bonds."], "values": {"bulk_modulus_in_GPa": 27, "shear_modulus_in_GPa": 11, "Young's_modulus_in_GPa": 29}, "structure": {"cell": {"a": 6.758, "b": 11.85, "c": 12.097}, "sites": [["Zn", "4a", 0.0395, 0.0807, 0.3964], ["H", "4a", -0.0104, 0.5202, 0.369], ["H", "4a", 0.0203, 0.896, 0.527], ["H", "4a", 0.025, 0.6372, 0.8897], ["H", "4a", 0.0489, 0.5678, 0.4839], ["H", "4a", 0.1042, 0.266, 0.2822], ["H", "4a", 0.1266, 0.7637, 0.1959], ["H", "4a", 0.0973, 0.906, -0.004], ["H", "4a", 0.2212, 0.5825, 0.9389], ["H", "4a", 0.1684, 0.7817, 0.9663], ["H", "4a", 0.1952, 0.8791, 0.4441], ["H", "4a", 0.1911, 0.4199, 0.7212], ["H", "4a", 0.2007, 0.9194, 0.7283], ["H", "4a", 0.243, 0.5431, 0.6808], ["H", "4a", 0.2513, 0.9542, 0.2479], ["S", "4a", 0.005, 0.2219, 0.8193], ["O", "4a", 0.002, 0.2421, 0.3347], ["O", "4a", 0.0163, 0.3472, 0.8218], ["O", "4a", 0.0628, 0.5019, 0.4361], ["O", "4a", 0.0704, 0.175, 0.9258], ["O", "4a", 0.0681, 0.9181, 0.4541], ["O", "4a", 0.1071, 0.6309, 0.9561], ["O", "4a", 0.1366, 0.179, 0.7286], ["O", "4a", 0.1999, 0.6858, 0.7043], ["O", "4a", 0.1896, 0.0294, 0.2465], ["O", "4a", 0.1941, 0.8616, 0.954], ["O", "4a", 0.2362, 0.5374, 0.1655]], "relaxed_in": "MS2", "starting_structure": "a measured one from the Crystallography Open Database"}, "notes_on_the_results": {"notes": ["Elastic constants in GPa (atoms relaxed under strains of about 1%, x along a and y in the plane of a and b): C₁₁ = 39.0, C₁₂ = 21.1, C₁₃ = 22.3, C₂₂ = 41.0, C₂₃ = 20.5, C₃₃ = 36.1, C₄₄ = 11.8, C₅₅ = 10.3, C₆₆ = 18.7.", "A polycrystal, by Hill's mean: bulk modulus 27.1 GPa, shear modulus 11.2 GPa, Young's modulus 29.4 GPa, Poisson's ratio 0.32."]}, "run_times": {"this_calculation": ["The learned potential PET-OMat, finite-difference Hessian to precondition DFT's relaxation, 7 runs (108 atoms): 61 to 87 s each on 4 vCPUs, summing to 9.6 min.", "VASP, MS2 relaxation in a fixed cell for the elastic constants, 7 runs (108 atoms, 24 k-points): from 83 min (6 steps) to 4.4 h (17 steps) on 32 vCPUs, summing to 21 h.", "Together these used 676 vCPU-hours."]}}